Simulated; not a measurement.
{"formula": "KTlBeBr4", "space_group": "P2_1/m", "property": "effective masses", "method": {"name": "r²SCAN+rVV10 without spin–orbit coupling or phonons, as the bare bands' conductivity masses, averaged over each edge's carriers at 300 K", "program": "The DFT code and BoltzTraP2 26.3.1", "known_error": "Without spin–orbit coupling, masses in compounds of Tl, Pb, Bi, Po or At can be far off, and in our tests on two lead chalcogenides were about four times the measured ones or more."}, "notes": ["A carrier's mass is the harmonic mean over directions.", "The distance to the next band is the least at one k-point, among the states within 0.1 eV of the edge.", "Spin–orbit coupling on its heavy atoms can change the masses markedly.", "Coordinates of k are in the reciprocal axes of the conventional cell.", "The remaining notes are on the crystal's structure and ground state.", "Without spin–orbit coupling, the gap in r²SCAN+rVV10 of a halide of Tl or Pb is typically about 10% too narrow.", "With spin–orbit coupling a gap in r²SCAN+rVV10 is usually too narrow, so it needn't be nearer the real one than the gap without."], "values": {"electron_mass_mₑ": 1.9, "electron_masses_by_direction_mₑ": {"along b": 1.3, "at 11° from a": 2.4, "at 11° from the normal to the ab plane": 2.9}, "electron_density_of_states_mass_mₑ": 2.7, "effective_density_of_conduction_states_at_300_K_per_cm3": 1.1e+20, "conduction_bottom_at": "zone-boundary point k = (0, 0, 0.5)", "distance_to_the_next_conduction_band_eV": 0.01, "hole_mass_mₑ": 1.8, "hole_masses_by_direction_mₑ": {"at 14° from the normal to the ab plane": 1.2, "along b": 2.0, "at 14° from a": 2.6}, "hole_density_of_states_mass_mₑ": 2.6, "effective_density_of_valence_states_at_300_K_per_cm3": 1e+20, "valence_top_at": "near k = (0, 0.39, 0.49)", "distance_to_the_next_valence_band_eV": 0.0}, "structure": {"cell": {"a": 6.687, "b": 7.083, "c": 9.287, "beta": 109.74}, "sites": [["K", "2e", 0.1984, 0.25, 0.0312], ["Tl", "2e", 0.3135, 0.25, 0.5916], ["Be", "2e", 0.8157, 0.25, 0.2218], ["Br", "2e", 0.5911, 0.25, 0.3451], ["Br", "2e", 0.6572, 0.25, 0.9702], ["Br", "4f", -0.0221, 0.5026, 0.716]], "relaxed_in": "r²SCAN+rVV10", "starting_structure": "a calculated one from the Alexandria database"}, "ground_state": {"method": "r²SCAN+rVV10", "program": "dft", "energy_above_hull_meV_per_atom": 0, "magnetic_order": "none"}, "run_times": {"this_property": ["r²SCAN+rVV10 single point with band energies, 6 runs (14 atoms, 24 k-points): from 4 s (bands at 24 k-points) to 37 s (bands at 320 k-points) on 16 vCPUs, summing to 1.9 min.", "r²SCAN+rVV10 single point with band energies (14 atoms, 24 k-points, bands at 1 k-point): 15 s on 4 vCPUs (Intel Xeon).", "BoltzTraP2, band interpolation and Boltzmann transport (14 atoms, 10 bands, 571 irreducible k-points): 31 s on 4 vCPUs (AMD EPYC).", "Together these used 33 vCPU-minutes."]}}